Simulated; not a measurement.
{"formula": "C2H6PONSCl2", "space_group": "P-1", "property": "relaxed structure and formation energy", "method": {"name": "r²SCAN+rVV10", "program": "dft", "known_error": "On molecular and organic crystals with hydrogen in our tests, none with a Hubbard U, it put 14 formation energies 0.1 eV per atom below their measured enthalpies, and made volumes 5% too small, on average. Its competing phases and elements may have used any of our builds. Put on one zero, their energies agreed within 0.13 meV per atom in nine of ten, but about one magnetic run in fifty ended in another state."}, "notes": ["A learned potential took the relaxation's first steps, and DFT finished it. No distortion of lower symmetry was looked for, except any that an order of spins or orbitals brings, so the crystal may be unstable against one.", "The hull is built from a list of measured and predicted phases of these elements, in the same method. Most of those were relaxed by a learned potential and then loosely by DFT, which in a few left the potential's cell as it was.", "The formation energy leaves out zero-point energy, which matters with so much hydrogen.", "The cohesive energy is relative to free atoms, and not to free molecules.", "An organic compound can lie far above the hull and still keep, since its bonds change only over high barriers.", "A label such as C1 counts that element's sites, in the structure's order.", "Our list of phases has no other structure of this formula, so none was compared.", "In a crystal of molecules, the gap in r²SCAN+rVV10 was typically 35 to 45% narrower than by G₀W₀ in our tests."], "structure": {"cell": {"a": 5.944, "b": 7.624, "c": 8.575, "alpha": 71.23, "beta": 79.55, "gamma": 78.34}, "sites": [["C", "2i", 0.1265, 0.2315, 0.4769], ["C", "2i", 0.2777, 0.0051, 0.7767], ["H", "2i", 0.0487, 0.7569, 0.4578], ["H", "2i", 0.1012, 0.0266, 0.8375], ["H", "2i", 0.1485, 0.3592, 0.3754], ["H", "2i", 0.172, 0.1082, 0.4328], ["H", "2i", 0.3079, 0.8886, 0.724], ["H", "2i", 0.4021, 0.9833, 0.8625], ["P", "2i", 0.3283, 0.4515, 0.8144], ["O", "2i", 0.4389, 0.8197, 0.4701], ["N", "2i", 0.2542, 0.386, 0.6718], ["S", "2i", 0.3266, 0.2088, 0.6122], ["Cl", "2i", 0.1936, 0.2642, 0.0443], ["Cl", "2i", 0.3158, 0.6702, 0.1689]], "relaxed_in": "r²SCAN+rVV10", "before_relaxation": {"source": "a measured one from the Crystallography Open Database", "space_group": "P-1", "cell": {"a": 5.987, "b": 7.723, "c": 8.716, "alpha": 71.59, "beta": 79.73, "gamma": 78.25}, "sites": [["C", "2i", 0.1301, 0.2347, 0.478], ["C", "2i", 0.2737, 0.0061, 0.7708], ["H", "2i", 0.0267, 0.7588, 0.4651], ["H", "2i", 0.1141, 0.0226, 0.8217], ["H", "2i", 0.1432, 0.3488, 0.3888], ["H", "2i", 0.1647, 0.129, 0.4337], ["H", "2i", 0.3004, 0.902, 0.7249], ["H", "2i", 0.3778, 0.9809, 0.8529], ["P", "2i", 0.3226, 0.4454, 0.8174], ["O", "2i", 0.442, 0.8199, 0.4633], ["N", "2i", 0.2499, 0.3805, 0.6766], ["S", "2i", 0.3252, 0.2082, 0.6148], ["Cl", "2i", 0.1963, 0.2601, 0.0386], ["Cl", "2i", 0.3274, 0.6673, 0.1681]]}}, "values": {"formation_energy_eV_per_atom": -0.373, "energy_above_hull_meV_per_atom": 305, "cohesive_energy_eV_per_atom": 3.68, "band_gap_eV": 4.26, "gap_is_direct": false, "least_direct_gap_eV": 4.46, "density_g_per_cm3": 1.8, "volume_Å3_per_atom": 12.77, "magnetic_order": "none", "dimensions_of_bonding": 0, "is_polar": false, "nearest_neighbours_Å": {"C–H": 1.09, "O–S": 1.45, "N–S": 1.55, "P–N": 1.62, "P–Cl": 2.14}, "neighbours": {"C1 and C2": "3 H at 1.09 Å and 1 S at 1.75 to 1.76 Å", "H1, H2, H3, H4, H5 and H6": "1 C at 1.09 Å", "P": "1 N at 1.62 Å and 2 Cl at 2.14 and 2.16 Å", "O": "1 S at 1.45 Å", "N": "1 S at 1.55 Å and 1 P at 1.62 Å (S–N–P 134°)", "S": "1 O at 1.45 Å, 1 N at 1.55 Å (O–S–N 117°) and 2 C at 1.75 and 1.76 Å", "Cl1 and Cl2": "1 P at 2.14 to 2.16 Å"}, "lowest_mixture_of_other_formulas": [{"formula": "NH4Cl", "space_group": "P-43m", "share_of_atoms": 0.429, "formation_energy_eV_per_atom": -0.706, "structure_is_from": "the Materials Project"}, {"formula": "C4H12PCl", "space_group": "P6_3mc", "share_of_atoms": 0.179, "formation_energy_eV_per_atom": -0.318, "structure_is_by_analogy": true}, {"formula": "HPO3", "space_group": "Pbcm", "share_of_atoms": 0.119, "formation_energy_eV_per_atom": -1.918, "structure_is_from": "our own calculations"}, {"formula": "C", "share_of_atoms": 0.103}, {"formula": "PSCl3", "space_group": "P2_1/m", "share_of_atoms": 0.102, "formation_energy_eV_per_atom": -0.757, "structure_is_from": "Alexandria"}, {"formula": "P2S7", "space_group": "P-1", "share_of_atoms": 0.036, "formation_energy_eV_per_atom": -0.174, "structure_is_from": "the Materials Project"}, {"formula": "P4S10", "space_group": "P-1", "share_of_atoms": 0.032, "formation_energy_eV_per_atom": -0.209, "structure_is_from": "the Materials Project"}], "energy_above_that_mixture_meV_per_atom": 305}, "measured": ["Measured at 143 K: a = 5.987 Å, b = 7.723 Å, c = 8.716 Å, α = 71.59°, β = 79.73° and γ = 78.25° (Acta Crystallographica E, 2007; COD 2214086). The relaxed volume is 3.8% smaller. In the measured cell, the relaxed fractional coordinates put every atom but H within 0.07 Å of its measured place, and every H within 0.19 Å. A measured place of H is often rough, above all where it was found with X-rays, which hardly see H and put it too near the atom that it is bonded to.", "Measured: volume 13.27 Å³/atom (143 K, diffraction)."], "notes_on_the_results": {"notes": ["The strongest bonds, judged by their lengths, form separate C₂H₆PONSCl₂ groups, and the shortest contact between those is H–O at 2.36 Å. Between atoms other than H it is O–O at 3.19 Å.", "The formation energy is relative to graphite, H₂ molecules, black P (measured enthalpies usually start from red P or else from white P, which lies higher), O₂ molecules, N₂ molecules, orthorhombic S₈ and Cl₂ molecules.", "No moments survive from a start with parallel spins.", "The band gap is indirect, from the zone-boundary point k = (0, 0.5, 0) to the zone-boundary point k = (0.5, 0, 0). The least direct gap lies at the zone-boundary point k = (0.5, 0, 0). Here k is in the reciprocal axes of the conventional cell."]}, "run_times": {"relaxation_and_ground_state": ["The learned potential PET-MAD, first guess at the structure, which DFT may not use (28 atoms): 17 s on 4 vCPUs (Intel Xeon).", "r²SCAN+rVV10 single point (28 atoms, 24 k-points, spin-polarised): 11 s on 16 vCPUs (Intel Xeon).", "r²SCAN+rVV10 relaxation, 2 runs (28 atoms): 11 s (120 k-points, 2 steps) and 22 s (24 k-points, 13 steps) on 16 vCPUs.", "r²SCAN+rVV10 single point with band energies, 3 runs (28 atoms, 24 k-points): from 10 s (bands at 45 k-points) to 14 s (bands at 117 k-points) on 16 vCPUs (Intel Xeon), summing to 37 s.", "Together these used 23 vCPU-minutes."]}}